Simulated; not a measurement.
{"formula": "Zn4P6N12S", "space_group": "I-43m", "property": "point defect", "of": {"defect": "interstitial H"}, "method": {"name": "DD-RSH-CAM supercell at one k-point, with the atoms held where r²SCAN left them after a search in PBEsol, and corrected for its size", "program": "VASP 6.6.1, with our DFT code for the band gap and the permittivities, and pydefect 0.10.1 for the correction", "known_error": "Hydrogen's levels were 0.13 eV from measured ones on average in eight semiconductors, though in wide gaps it came out deep where a shallow state is also seen."}, "notes": ["Charges from +1 to −1 were calculated, in a supercell of 92 atoms whose images lie 11.6 Å apart. There, at one mean-value k-point, away from Γ, VASP relaxed eleven defect structures with PBEsol, and then, with r²SCAN, the best at each charge that the defect held. A relaxation stops, often at its first step in the second functional, once it is predicted to gain under 4 meV more in the first or 8 meV in the second, and that gain is counted. One that runs out of steps may have up to 50 meV left. The size correction (after Kumagai and Oba) uses a static permittivity of 8.1.", "Only its likeliest places were calculated, so a lower one may have been missed. Only the nearest neighbours are listed, so longer bonds may be left out.", "The remaining notes are on the crystal's structure and ground state.", "The gap in r²SCAN is typically 20 to 30% too narrow, by our tests."], "structure": {"cell": {"a": 8.176}, "sites": [["Zn", "8c", 0.1658, 0.1658, 0.1658], ["P", "12d", 0.25, 0.5, 0], ["N", "24g", 0.1401, 0.1401, 0.41], ["S", "2a", 0, 0, 0]], "relaxed_in": "r²SCAN", "starting_structure": "a calculated one from the Materials Project"}, "values": {"host_band_gap_eV": 6.84, "stable_charges": [1, -1], "transition_levels": [{"charges": "+1/-1", "above_valence_band_eV": 4.58, "below_conduction_band_eV": 2.26}]}, "ground_state": {"method": "r²SCAN", "program": "our DFT code", "energy_above_hull_meV_per_atom": 0, "magnetic_order": "none"}, "notes_on_the_results": {"notes": ["VASP then ran DD-RSH-CAM on three of the defect's structures and on the perfect cell, with the atoms held. Those are the states that were stable in r²SCAN or might become so, and the hybrid hasn't tested any other charge. The valence-band top is the perfect cell's highest level, moved by r²SCAN's step from its k-point to the true top, and the gap of 6.8 eV is DD-RSH-CAM's by our DFT code. DD-RSH-CAM's share of exact exchange falls from 100% at short range to 24% at long range, which is the inverse of the crystal's electronic permittivity, and is half way between at 0.3 Å.", "As the Fermi level rises through the gap, the defect's charge goes from +1 to −1. (+1/−1) lies 4.58 eV above the valence-band top and 2.26 eV below the conduction-band bottom. It takes more than one electron at once (negative U), and there the charge 0 lies 0.56 eV higher.", "Counting from the valence-band top, the study from r²SCAN's energies, in HSE06's gap of 5.8 eV, has (+1/−1) at 3.77 eV. That puts (+1/−1) 2.05 eV below HSE06's conduction-band bottom.", "At a charge of +1, it has 1 N at 1.04 Å. At a charge of −1, it has 1 P at 1.47 Å."]}, "run_times": {"this_property": ["Our DFT code, r²SCAN DFPT permittivity and Born charges with their ground state (23 atoms, 32 k-points, further k-points of its own for the field's response): 13 s on 16 vCPUs (AMD EPYC).", "Our DFT code, RPA@r²SCAN dielectric matrix at one q-point with its ground state (23 atoms, 2 k-points, 1,140 empty bands, 150 eV screening cutoff): 20 s on 16 vCPUs (AMD EPYC).", "Our DFT code, DD-RSH-CAM single point (23 atoms, 3×3×3 k-mesh): 31 s on 16 vCPUs (AMD EPYC).", "Our DFT code, DD-RSH-CAM's screened stand-in single point with band energies (23 atoms, 3×3×3 k-mesh, bands at 4 k-points): 72 s on 16 vCPUs (AMD EPYC).", "Our DFT code, r²SCAN single point (23 atoms, 32 k-points): 10 s on 4 vCPUs (AMD EPYC).", "Our DFT code, HSE06 single point with band energies (23 atoms, 3×3×3 k-mesh, bands at 4 k-points): 62 s on 16 vCPUs (AMD EPYC).", "Our DFT code, r²SCAN single point with band energies (23 atoms, 4×4×4 k-mesh, bands at 4 k-points): 13 s on 4 vCPUs (AMD EPYC).", "Our DFT code, r²SCAN DFPT Γ-point phonons, permittivity and Born charges with their ground state (23 atoms, 32 k-points, further k-points of its own for the field's response): 43 s on 16 vCPUs (AMD EPYC).", "pydefect, finite-size charge corrections, 13 runs: 2 to 3 s each on 4 vCPUs, summing to 27 s.", "Its runs, timed or not, include those on the perfect crystal, and the semilocal search for the defect's structures."]}}